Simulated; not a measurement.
{"formula": "AuTa2S4", "space_group": "Imm2", "property": "Mössbauer parameters", "of": {"nucleus": "197Au"}, "method": {"name": "r²SCAN", "program": "dft", "known_error": "Those of linear gold(I) were 11 to 38% too small, and those of square-planar gold(III) up to 1.9 mm/s off, most of all where the measured one is near zero."}, "notes": ["Spin–orbit coupling is left out, which can move the gradients at and beside Au and Ta. In our tests it moved some heavy elements' by next to nothing, and Bi's in Bi₂Se₃ by over half."], "values": {"sites": {"Au": {"isomer_shift_mm_per_s": null, "quadrupole_splitting_mm_per_s": -4.8, "Vzz_1e21_V_per_m2": -45.1, "asymmetry": 0.1, "Vzz_axis": "along b (towards a neighbouring S)"}}}, "structure": {"cell": {"a": 3.353, "b": 15.282, "c": 5.821}, "sites": [["Au", "2a", 0, 0, 0], ["Ta", "4d", 0, 0.2497, 0.3318], ["S", "4d", 0, 0.1496, -0.0018], ["S", "4d", 0, 0.3494, -0.001]], "relaxed_in": "r²SCAN", "starting_structure": "a calculated one, made by putting other elements into a structure from the Materials Project or the Crystallography Open Database and relaxing it with the learned potential PET-OMat"}, "ground_state": {"method": "r²SCAN", "program": "dft", "energy_above_hull_meV_per_atom": 21, "magnetic_order": "none"}, "notes_on_the_results": {"notes": ["The parameters are for atoms at rest. Velocities are for the γ ray of 77.3 keV. The splitting has the sign of eQVzz, for the ground level's tabulated quadrupole moment Q of +547 mb (Stone, IAEA, INDC(NDS)-0833, 2021).", "At Au the isomer shift comes out as +2.01 mm/s.", "By Löwdin's projections in the DFT code, Au's d orbitals hold 9.69 electrons, and dxy + dx²−y² − (dxz + dyz)/2 − dz² is +0.25, with z along the axis of Vzz. These counts move charge from anions to cations, so they compare only between sites with like neighbours, and to about 0.03 electron. A positive imbalance makes Vzz more positive, but uneven p orbitals, which aren't counted, often outweigh it.", "The isomer shift is against a source in Pt, from the density at the nucleus by a straight line that is fitted to the measured shifts of 12 sites. It misses those by nearly a fifth of their range, so the shift isn't given as a value."]}, "run_times": {"this_property": ["r²SCAN single point with electric field gradients (7 atoms, 3,072 k-points): 3.2 min on 4 vCPUs (Intel Xeon).", "r²SCAN single point with electric field gradients on a coarser k-mesh as a check (7 atoms, 1,600 k-points): 54 s on 4 vCPUs (Intel Xeon).", "r²SCAN single point (7 atoms, 768 k-points): 41 s on 4 vCPUs (AMD EPYC).", "Together these used 19 vCPU-minutes."]}}